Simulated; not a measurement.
{"property": "capture of carriers at a defect's level", "host": "zinc-blende GaAs", "formula": "GaAs", "space_group": "F-43m", "defect": "B on a site of Ga next to N on a site of As", "symbol": "B_Ga–N_As", "level": "(-1/-2)", "series": ["Capture at the levels of B_Ga–N_As in zinc-blende GaAs", "Capture at the (-1/-2) level of B_Ga in zinc-blende GaAs, alone and with a neighbouring defect", "Capture at the (-1/-2) level of N_As in zinc-blende GaAs, alone and with a neighbouring defect"], "method": "Every value is calculated by DFT, and not measured, in our plane-wave PAW DFT code. Each is under its method's name: the screened hybrid HSE06; DD-r²SCAN, which is r²SCAN with a share of 1/ε∞ = 0.086 of unscreened exact exchange; the middle-range hybrid HISS; or plain r²SCAN, whose gap is too narrow. The cell has 216 sites, on r²SCAN's lattice, with one mean-value k-point and smooth cutoffs centred on 480 eV (HSE06 and HISS) and 510 eV (DD-r²SCAN and r²SCAN). The defect's runs and the band edges take large frozen cores for As. Each charge's start came from a search of many sites, shapes and spins in r²SCAN and HSE06, on an earlier build. HSE06 relaxed those starts. To find two states that a downhill path joins, one charge's structure is then given the other charge and relaxed. Each method relaxed both states at those spins, and followed each along the line through the minima, with closed shells kept unpolarised. Lower electronic states were searched for at both minima's structures, and not at the other points. The points take a looser SCF tolerance than the default, which moved a test's energy by under 0.2 meV. Where the carrier leaves its orbital on the defect, the difference of the two curves is extended as a straight line. Levels have Kumagai and Oba's correction (Phys. Rev. B 89, 195205), and count from that method's own band edges. The ions beyond the cell are added, as a second vibration that a point charge displaces, to the relaxation energies, Huang–Rhys factors, light, barriers and cross-sections. Cross-sections follow Alkauskas, Yan and Van de Walle (Phys. Rev. B 90, 075202), on each method's anharmonic curves. All take HSE06's electron–phonon coupling with the bands within 26 meV of the edge, uncorrected for the cell's charge, and a point charge's Sommerfeld factor at HSE06's harmonic mean mass. That analysis is by our own code. There is no spin–orbit coupling, dispersion term, vibrational entropy or narrowing of the gap by vibrations.", "lab_check": {"result": "This kind missed most of the marks that were set before it was compared with measurements. Only its levels passed. The figures are HSE06's, mostly for Si, Ge and GaN, and no gate oxide or silicon nitride was checked.", "levels": "Passed in HSE06 and DD-r²SCAN, and missed in the other two. 55 of 57 were found, and missed by 0.13 eV on average (10% of the gap), and by up to 0.67. DD-r²SCAN's missed by 0.13, HISS's by 0.18 and r²SCAN's by 0.28. Differences within a host missed by 0.14 eV, which is 90% of their mean size, though those over 0.2 eV had the right sign in 93% of pairs. The only three in oxides (Ga₂O₃ and ZnO) were all about 0.4 eV too shallow (34 to 71% of their depth). HSE06's gaps of GaN and AlN are 8% too narrow, and the other hybrids' 5 to 16% too wide. Oxides' gaps may be further off.", "relaxation_energies": "Missed. 20 were too large by 0.17 eV on average (53% of the measured mean), as an offset and not a factor, and the other hybrids' were larger still. In GaN about 0.07 eV of that comes from how the measured ones are defined. Changes within a host were good to 28%, and those over 0.1 eV had the right sign in 96% of pairs. Ten phonon energies were 37% too low, largely as they leave out the ions beyond the cell.", "light": "Missed. All 16 energies were too low, by 0.45 eV on average (17%; DD-r²SCAN's missed by 12% and HISS's by 11%) and by up to 1.3 in ZnO, though changes over 0.2 eV within a host all had the right sign. Ten widths in GaN were within 11% on average, but their order was unreliable.", "cross_sections": "Missed badly. 30 of 44 got a value. The 16 that release under three times their relaxation energy were off by a median factor of 10, and by up to 10⁵. The other 14 were off by a median factor of about 6,000, and by up to 10¹⁰ or more, nearly all too low, as were all 7 at attractive centres.", "barriers": "Missed. The cross-sections' own had a value for only 11, which missed by 0.02 eV on average, or as much as their size. Of the 16 classical barriers on the curves, 8 were under 0.1 eV, and the rest were 0.12 to 2.3 eV. So a high barrier or a small cross-section here doesn't show that the real capture is slow."}, "known_error": "A random sample, of 69 levels of 25 defects, was repeated in HSE06 in a cell about twice as large, at one k-point. In gaps over 2 eV the levels moved by 0.3% of the gap on average, the relaxation energies by 1.5% of their mean and the barriers by 5% of theirs. In narrower gaps those were 1.3%, 7% and 27%, the last mostly in a few cases. Cross-sections typically moved under twofold, but at worst by over 10⁵ (in Ge). By the later, fuller set of those repeats, about one in nine distances between the minima, and one in seven Huang–Rhys factors, moved by 10% or more. Searching 26 crossings in all coordinates changed their barriers by about 20% of their mean, and lowered 5 by over 0.1 eV. In a small cell, VASP's HSE06 repeated 172 sums of the two relaxation energies to 0.3% of their mean in the wider gaps, and to 0.5% in the narrower. In one more it ended in another electronic state, and was 55% higher. A barrier that rests on an extended curve is rough. Searching 61 defects again, with three times the random moves, found a lower state at 7 of their 183 stable charges (4%).", "definitions": "Q is the mass-weighted distance along the straight line from the higher charge's minimum (x = 0) to the lower's (x = 1). A charge's relaxation energy is its energy at the other's structure above its own minimum. Its phonon energy is from the cell's curvature along Q about that minimum, and its Huang–Rhys factor counts the phonons in its relaxation. A barrier on the curves is the least classical energy at which the two states meet, with the carrier at its band's edge. Tunnelling or a crossing off the line can make a real activation energy far lower, and a repulsive centre's field adds to it. Marcus's is (released − λ)²/4λ, for the mean relaxation energy λ, where the two are within twofold. A capture is inverted if it releases more than the final charge's relaxation energy. Light's energies are vertical ones, between the level and that band's edge. They're given where they lie in the gap and both charges keep the carrier on the defect, and don't show that it glows. A width is at half height, for a Gaussian. It takes one vibration along the line for all those in the cell, and so is narrower than they would give wherever soft and stiff ones both take part. A cross-section is for direct capture by many phonons alone, into one final structure, and is the coefficient over √(3kT/m), with the density-of-states mass. It leaves out capture through excited or hydrogen-like states, other vibrations, Auger capture and light, so a real one can be far larger. The carrier is taken to be in its band, though many oxides trap holes by themselves. A host's atom between the sites, with an empty site beside it, has sometimes just swung aside by about 1 Å, with its bonds whole. A small v is a vacancy.", "notes_with_values_in_HSE06_unless_they_name_another_method": ["Some of these results are doubtful; see the notes after them."], "band_gap_eV": {"HSE06": 1.35, "DD-r²SCAN": 1.35, "HISS": 1.72, "r²SCAN": 0.96}, "level_above_valence_band_eV": {"HSE06": 0.46, "DD-r²SCAN": 0.48, "HISS": 0.66, "r²SCAN": 0.31}, "distance_between_the_minima_u½Å": {"HSE06": 3.41, "DD-r²SCAN": 3.28, "HISS": 4.05, "r²SCAN": 2.13}, "longest_move_of_an_atom_Å": {"HSE06": 0.24, "DD-r²SCAN": 0.23, "HISS": 0.33, "r²SCAN": 0.1}, "part_of_each_relaxation_energy_from_ions_beyond_the_cell_eV": 0.01, "states": [{"charge": -1, "net_spin_μB": 1, "structure_in_HSE06": "One B lies 0.63 Å from a 4-fold site of As, with 1 N at 1.29 Å and 1 Ga at 2.04 Å. One N lies 0.82 Å from a 4-fold site of As, with 1 B at 1.29 Å and 2 Ga at 2.00 to 2.01 Å. A 4-fold site of Ga is empty, 2.79 Å from the B and 2.94 Å from the N. Those two atoms are 1.29 Å apart.", "relaxation_is_a_rough_one_from_an_extended_curve_in": "HSE06 and DD-r²SCAN", "relaxation_energy_eV": {"HSE06": 0.15, "DD-r²SCAN": 0.14, "HISS": 0.25, "r²SCAN": 0.08}, "phonon_energy_meV": {"HSE06": 11, "DD-r²SCAN": 11, "HISS": 12, "r²SCAN": 11}, "Huang_Rhys_factor": {"HSE06": 13.0, "DD-r²SCAN": 12.0, "HISS": 19.0, "r²SCAN": 6.0}}, {"charge": -2, "net_spin_μB": 0, "structure_in_HSE06": "One B lies 0.62 Å from a 4-fold site of As, with 1 N at 1.29 Å and 1 Ga at 2.04 Å. One N lies 0.82 Å from a 4-fold site of As, with 1 B at 1.29 Å and 2 Ga at 2.00 to 2.01 Å. A 4-fold site of Ga is empty, 2.77 Å from the B and 2.93 Å from the N. Those two atoms are 1.29 Å apart.", "relaxation_energy_eV": {"HSE06": 0.25, "DD-r²SCAN": 0.25, "HISS": 0.38, "r²SCAN": 0.11}, "phonon_energy_meV": {"HSE06": 13, "DD-r²SCAN": 13, "HISS": 14, "r²SCAN": 13}, "Huang_Rhys_factor": {"HSE06": 19.0, "DD-r²SCAN": 18.0, "HISS": 27.0, "r²SCAN": 7.8}}], "electron_capture": {"reaction": "B_Ga–N_As(-1) + e⁻ → B_Ga–N_As(-2)", "centre": "repulsive", "energy_released_eV": {"HSE06": 0.89, "DD-r²SCAN": 0.87, "HISS": 1.06, "r²SCAN": 0.64}, "barrier_rests_on_an_extended_curve_in": "HSE06, DD-r²SCAN and HISS", "barrier_on_the_curves_eV": {"HSE06": 0.29, "DD-r²SCAN": 0.26, "HISS": 0.31, "r²SCAN": 0.38}, "Marcus's_barrier_eV": {"HSE06": 0.59, "DD-r²SCAN": 0.6, "HISS": 0.45, "r²SCAN": 0.78}, "emitted_light_eV": {"HSE06": 0.64, "DD-r²SCAN": 0.62, "HISS": 0.68, "r²SCAN": 0.53}, "its_width_at_0_K_eV": {"HSE06": 0.15, "DD-r²SCAN": 0.16, "HISS": 0.18, "r²SCAN": 0.11}, "absorbed_light_that_frees_the_carrier_eV": {"HISS": 1.31, "r²SCAN": 0.72}, "doubts_on_the_cross_section": "In HSE06 the capture releases over three times its relaxation energy, where one vibration gives far too little, and other routes usually take over.", "direct_multiphonon_cross_section_at_300_K_cm²": {"HSE06": 6.5e-21, "DD-r²SCAN": 1.2e-20, "HISS": 3e-21, "r²SCAN": 7.1e-22}, "its_range_among_the_hybrids_in_decades": 0.6, "in_HSE06": {"coupling_eV_per_u½Å": 0.0044, "coupling_taken_at": "B_Ga–N_As(-1)", "Sommerfeld_factor_at_300_K": 0.24, "coefficient_at_300_K_cm³_per_s": 3.1e-13, "cross_section_cm²": {"150 K": 5.6e-24, "450 K": 1.3e-19}, "its_activation_energy_near_300_K_eV": 0.22}}, "hole_capture": {"reaction": "B_Ga–N_As(-2) + h⁺ → B_Ga–N_As(-1)", "centre": "attractive", "energy_released_eV": {"HSE06": 0.46, "DD-r²SCAN": 0.48, "HISS": 0.66, "r²SCAN": 0.31}, "barrier_rests_on_an_extended_curve_in": "HSE06, DD-r²SCAN, HISS and r²SCAN", "barrier_on_the_curves_eV": {"HSE06": 0.21, "DD-r²SCAN": "0.2 to 0.3, by where the extension begins", "HISS": "0.2 to 0.4, by where the extension begins", "r²SCAN": 0.26}, "Marcus's_barrier_eV": {"HSE06": 0.08, "DD-r²SCAN": 0.11, "HISS": 0.1, "r²SCAN": 0.12}, "emitted_light_eV": {"HISS": 0.41, "r²SCAN": 0.24}, "its_width_at_0_K_eV": {"HISS": 0.1, "r²SCAN": 0.08}, "absorbed_light_that_frees_the_carrier_eV": {"HSE06": 0.71, "DD-r²SCAN": 0.73, "HISS": 1.04, "r²SCAN": 0.43}, "doubts_on_the_cross_section": "In HSE06 the capture releases over three times its relaxation energy, where one vibration gives far too little, and other routes usually take over. An attractive centre often captures much faster through its hydrogen-like states.", "direct_multiphonon_cross_section_at_300_K_cm²": {"HSE06": 2.9e-15, "r²SCAN": 1.3e-15}, "in_HSE06": {"coupling_eV_per_u½Å": 0.025, "coupling_taken_at": "B_Ga–N_As(-1)", "Sommerfeld_factor_at_300_K": 8.7, "coefficient_at_300_K_cm³_per_s": 4.4e-08, "cross_section_cm²": {"150 K": 1.8e-16, "450 K": 1.2e-14}, "its_activation_energy_near_300_K_eV": 0.1}}, "agreement_between_methods": {"the_level_lies": {"in the gap's lower half": "HSE06, DD-r²SCAN, HISS and r²SCAN"}, "the_lower_barrier_on_the_curves_is": {"the hole's": "HSE06 and r²SCAN"}, "the_electron's_capture_is": {"inverted": "HSE06, DD-r²SCAN, HISS and r²SCAN"}, "the_hole's_capture_is": {"inverted": "HSE06, DD-r²SCAN, HISS and r²SCAN"}, "range_of_λ_among_the_hybrids_as_percent_of_its_mean": 52}, "atoms_in_HSE06": {"orbital_that_takes_the_carrier": "By Löwdin's projections at x = 0.5 and one k-point, which can make like atoms differ, it has 35% on As3 (mostly p) and 9% on As2 (mostly p), and 19% on the half of the atoms that is furthest from the defect.", "bonds_and_near_distances_that_change_most_Å_from_-1_to_-2": ["Ga6–As3 2.460 → 2.423", "As7–Ga6 2.445 → 2.479", "Ga5–As5 2.452 → 2.483", "Ga6–As4 2.458 → 2.488", "Ga7–As6 2.453 → 2.483", "As2–Ga4 2.448 → 2.419"], "columns": "atom | place at x = 0, in Å from the defect's middle | move to x = 1, in Å | moments at x = 0 and 1, in μB | Bader charges likewise", "nearest_atoms": ["B1 | 0.00 0.76 0.75 | -0.01 -0.02 -0.01 | 0.00 0.00 | 0.97 0.97", "N1 | 1.11 0.29 0.30 | 0.00 0.00 -0.01 | 0.00 0.00 | -2.00 -2.00", "Ga1 | 1.88 -1.00 1.62 | -0.02 -0.01 0.00 | 0.00 0.00 | 1.05 1.05", "Ga2 | 1.86 1.63 -1.00 | -0.01 -0.01 -0.01 | 0.00 0.00 | 1.04 1.05", "Ga3 | -1.33 1.87 1.84 | -0.02 -0.03 0.00 | 0.00 0.00 | 0.82 0.81", "As1 | -2.39 0.17 -2.23 | 0.03 0.02 -0.04 | 0.04 0.00 | -0.67 -0.65", "As2 | 0.12 -2.33 -2.26 | 0.02 0.04 -0.04 | 0.06 0.00 | -0.64 -0.63", "As3 | -2.52 -2.42 0.30 | 0.15 0.16 -0.09 | 0.47 0.00 | -0.58 -0.65", "As4 | -2.62 0.37 3.24 | -0.03 -0.03 -0.01 | 0.00 0.00 | -0.82 -0.82", "Ga4 | 1.61 -1.16 -3.81 | 0.02 -0.02 -0.04 | 0.02 0.00 | 0.79 0.77", "Ga5 | -1.10 -3.84 1.71 | -0.11 0.04 -0.03 | 0.03 0.00 | 0.79 0.77", "Ga6 | -3.96 -1.03 1.73 | 0.04 -0.12 -0.02 | 0.03 0.00 | 0.80 0.77", "Ga7 | -3.94 -3.86 -1.08 | 0.07 0.08 0.12 | 0.02 0.00 | 0.80 0.78", "As5 | 0.32 -5.29 0.34 | -0.03 0.03 0.01 | 0.00 0.00 | -0.82 -0.83", "As6 | -2.52 -5.29 -2.49 | -0.01 0.04 0.03 | 0.00 0.00 | -0.82 -0.83", "As7 | -5.38 0.39 0.34 | 0.03 -0.03 0.02 | 0.00 0.00 | -0.82 -0.83"]}, "curves_in_HSE06": {"columns": "x | Q in u½Å | the cell's energy in eV above its own minimum, of B_Ga–N_As(-1) | of B_Ga–N_As(-2). Brackets mark a point that the curve leaves out, as one charge's electrons are changing their state there or before it, and a dash one that wasn't obtained.", "points": ["-3.55 | -12.12 | 2.589 | –", "-2.62 | -8.93 | 1.395 | (2.723)", "-1.76 | -6.02 | 0.616 | (1.718)", "-0.96 | -3.29 | 0.173 | 0.905", "0.00 | 0.00 | 0.000 | 0.240", "0.25 | 0.85 | 0.010 | 0.135", "0.50 | 1.71 | 0.036 | 0.060", "0.75 | 2.56 | 0.077 | 0.015", "1.00 | 3.41 | (0.126) | 0.000", "1.76 | 6.02 | (0.341) | 0.140", "2.58 | 8.80 | – | 0.599", "3.42 | 11.66 | – | 1.392", "4.32 | 14.76 | – | 2.569"]}, "host_crystal": {"primitive_cell_Å": ["2.8340 -2.8341 0.0000", "-2.8340 0.0000 -2.8340", "2.8340 2.8341 0.0000"], "supercell_matrix": [[3, 6, 3], [3, 0, 3], [3, 0, -3]], "nearest_image_Å": 17, "means_over_directions_in_r²SCAN": {"optical_permittivity": 11.67, "static_permittivity": 13.6, "mean_longitudinal_optical_phonon_meV": 36}, "masses_of_one_band_and_valley_in_HSE06": {"electron": {"density_of_states": 0.061, "harmonic_mean": 0.061}, "hole": {"density_of_states": 0.58, "harmonic_mean": 0.13}}}, "notes_on_the_results": {"notes_with_values_in_HSE06_unless_they_name_another_method": ["B_Ga–N_As(-1) is never the lowest charge (a negative U), by at least 0.33 eV: 0 and -2 are equal at 0.79 eV from the valence band's edge.", "In the search for starts this pair at -1 lay above its separated parts at every Fermi level, so there it isn't bound, and would last only while they can't move.", "In r²SCAN part of the carrier's orbital lies far from the defect's middle, so its values may depend on the cell's size.", "In this host bonds that should be equal can come out slightly unequal. "]}, "run_times": ["HSE06 relaxation and search for lower electronic states in our DFT code, 3 runs (216 atoms): 42 to 82 s each on one H100.", "HSE06 in our DFT code: both charges' relaxations, the points of both curves, and the searches for lower electronic states (216 atoms): 425 s on one H100.", "HSE06 relaxation of the perfect supercell, and band edges in the primitive cell, in our DFT code (216 atoms): 14 s on one H200.", "HSE06 electron–phonon couplings with the band edges in our DFT code (216 atoms): 507 s on one H100.", "DD-r²SCAN in our DFT code: both charges' relaxations, the points of both curves, and the searches for lower electronic states (216 atoms): 502 s on one H100.", "DD-r²SCAN relaxation of the perfect supercell, and band edges in the primitive cell, in our DFT code (216 atoms): 17 s on one H100.", "HISS in our DFT code: both charges' relaxations, the points of both curves, and the searches for lower electronic states (216 atoms): 609 s on one H100.", "HISS relaxation of the perfect supercell, and band edges in the primitive cell, in our DFT code (216 atoms): 37 s on one H100.", "r²SCAN in our DFT code: both charges' relaxations, the points of both curves, and the searches for lower electronic states (216 atoms): 2,999 s on 32 vCPUs (Intel Xeon 6975P-C).", "r²SCAN relaxation of the perfect supercell, and band edges in the primitive cell, in our DFT code (216 atoms): 69 s on 32 vCPUs (AMD EPYC 9755)."]}